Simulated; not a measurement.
{"formula": "C14H26N2O12Zn", "space_group": "P-1", "property": "spin–orbit splittings at the band edges", "method": {"name": "r²SCAN with spin–orbit coupling", "program": "dft", "known_error": "In our tests on 11 semiconductors with no atom heavier than tellurium, r²SCAN's split-off energies were typically 5% under the measured ones (in Carrier and Wei, arXiv:cond-mat/0403409), while its gaps are usually too narrow, and its spin splittings have had only one test against measurement (Sakano et al., arXiv:1205.3005)."}, "notes": ["The bands, and so the gap, were made self-consistent with spin–orbit coupling, with no atom moved.", "The crystal has an inversion, which with time reversal keeps every level twofold, so no band's spins are split.", "Coordinates of k are in the reciprocal axes of the conventional cell.", "The remaining notes are on the crystal's structure and ground state.", "The gap in r²SCAN+rVV10 is typically 20 to 30% too narrow, by our tests."], "structure": {"cell": {"a": 6.74, "b": 7.759, "c": 9.667, "alpha": 79.62, "beta": 86.19, "gamma": 71.97}, "sites": [["N", "2i", 0.0388, 0.8066, 0.188], ["H", "2i", 0.0759, -0.0158, 0.6957], ["H", "2i", 0.1064, 0.1851, 0.4752], ["H", "2i", 0.1223, 0.357, 0.299], ["H", "2i", 0.145, 0.5798, 0.0892], ["H", "2i", 0.2412, 0.0893, 0.1724], ["H", "2i", 0.2418, 0.1961, 0.0182], ["H", "2i", 0.3093, 0.7663, 0.8671], ["H", "2i", 0.3996, 0.8166, 0.997], ["H", "2i", 0.3815, 0.3817, 0.8395], ["H", "2i", 0.4022, 0.9058, 0.4069], ["H", "2i", 0.4176, 0.3694, 0.6092], ["H", "2i", 0.4463, 0.1739, 0.8128], ["H", "2i", 0.5016, 0.0537, 0.3318], ["Zn", "1a", 0, 0, 0], ["C", "2i", 0.0081, 0.5638, 0.4348], ["C", "2i", 0.0293, 0.1317, 0.6916], ["C", "2i", 0.047, 0.2465, 0.5676], ["C", "2i", 0.0787, 0.5009, 0.3082], ["C", "2i", 0.0923, 0.6254, 0.1888], ["C", "2i", 0.3972, 0.6462, 0.6458], ["C", "2i", 0.4527, 0.4946, 0.5625], ["O", "2i", 0.1497, 0.1591, 0.0936], ["O", "2i", 0.2923, 0.8652, 0.9237], ["O", "2i", 0.3512, 0.6036, 0.774], ["O", "2i", 0.4005, 0.8045, 0.5879], ["O", "2i", 0.4038, 0.2521, 0.8855], ["O", "2i", 0.4225, 0.9728, 0.3131]], "relaxed_in": "r²SCAN+rVV10", "starting_structure": "a measured one from the Crystallography Open Database"}, "values": {"r²SCAN_gap_without_the_coupling_eV": 2.89, "r²SCAN_gap_with_the_coupling_eV": 2.88, "valence_top_at": "zone-boundary point k = (0.5, 0, 0.5)", "conduction_bottom_at": "zone-boundary point k = (0.5, 0.5, 0.5)", "valence_spin_splitting_meV": 0, "valence_spin_splitting_coefficient_α_eV_Å": 0, "conduction_spin_splitting_meV": 0, "conduction_spin_splitting_coefficient_α_eV_Å": 0}, "ground_state": {"method": "r²SCAN+rVV10", "program": "dft", "energy_above_hull_meV_per_atom": 115, "magnetic_order": "none"}, "notes_on_the_results": {"notes": ["Without the coupling, neither edge is a threefold level that lies clear of the other bands, so no split-off energy is given.", "The remaining notes are on the crystal's structure and ground state.", "Its volume ends 6% smaller than in the measured structure from which it began. The calculation leaves out thermal and zero-point expansion."]}, "run_times": {"this_property": ["r²SCAN single point, 2 runs (55 atoms): 9 s (24 k-points) and 21 s (90 k-points) on 16 vCPUs (AMD EPYC).", "r²SCAN single point with band energies, 2 runs (55 atoms, 24 k-points): 17 s (bands at 59 k-points) and 23 s (bands at 107 k-points) on 16 vCPUs (AMD EPYC).", "r²SCAN+SOC single point with band energies (55 atoms, 24 k-points, with a search for the band edges over many further k-points): 31 s on 16 vCPUs (AMD EPYC).", "Together these used 27 vCPU-minutes."]}}